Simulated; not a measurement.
{"formula": "NaCaF4", "space_group": "C2/m", "property": "effective masses", "method": {"name": "r²SCAN without spin–orbit coupling or phonons, as the bare bands' conductivity masses, averaged over each edge's carriers at 300 K", "program": "The DFT code and BoltzTraP2 26.3.1"}, "notes": ["A carrier's mass is the harmonic mean over directions.", "The distance to the next band is the least at one k-point, among the states within 0.1 eV of the edge.", "A density-of-states mass is that of one band with both spins which would hold as many carriers.", "The moments are held in their order, which a real crystal may have lost at 300 K. Another order, even of nearly the same energy, can halve or double a heavy mass.", "Coordinates of k are in the reciprocal axes of the conventional cell.", "The remaining notes are on the crystal's structure and ground state.", "Where the moments lie on non-metals, the gap in r²SCAN can be far narrower than a hybrid functional's.", "r²SCAN can choose the wrong magnetic order, or give one to a crystal that really has none."], "caution": "Some of these results are doubtful; see the notes after them.", "values": {"electron_mass_mₑ": 3.2, "electron_masses_by_direction_mₑ": {"along [10−1]": 1.2, "along [101]": 22, "along b": 35}, "electron_density_of_states_mass_mₑ": 4.9, "effective_density_of_conduction_states_at_300_K_per_cm3": 2.7e+20, "conduction_bottom_at": "zone-boundary point k = (0, 0, 0.5)", "distance_to_the_next_conduction_band_of_its_spin_eV": "over 5", "distance_to_the_conduction_bottom_of_the_other_spin_eV": "over 5", "hole_mass_mₑ": 1.3, "hole_masses_by_direction_mₑ": {"along [10−1]": 0.46, "along b": 10, "at 3° from [101]": 13}, "hole_density_of_states_mass_mₑ": 2.3, "effective_density_of_valence_states_at_300_K_per_cm3": 8.6e+19, "valence_top_at": "zone-boundary point k = (1, 0, −0.5)", "distance_to_the_next_valence_band_of_its_spin_eV": 0.3, "distance_to_the_valence_top_of_the_other_spin_eV": 0.16}, "structure": {"cell": {"a": 6.407, "b": 4.011, "c": 6.201, "beta": 101.52}, "sites": [["Na", "2a", 0, 0, 0], ["Ca", "2d", 0, 0.5, 0.5], ["F", "4i", 0.1386, 0, 0.3715], ["F", "4i", 0.3941, 0, 0.1025]], "relaxed_in": "r²SCAN", "starting_structure": "a calculated one from the Alexandria database"}, "ground_state": {"method": "r²SCAN", "program": "dft", "energy_above_hull_meV_per_atom": 45, "magnetic_order": "ferromagnetic", "kind_of_order_is_decided_in_this_method": false}, "notes_on_the_results": {"notes": ["Electrons, whose edge lies at the zone-boundary point k = (0, 0, 0.5): 1.17 mₑ along [10−1], 22.4 along [101] and 35.0 along b, with a harmonic mean of 3.23. Their density-of-states mass, that of one band with both spins which would hold as many carriers as all their valleys do, is 4.91 mₑ. At the edge's own wavevector, the next band of its spin lies 7.99 eV higher. Among the states within 0.1 eV of the edge, that vertical distance falls to about 6.92 eV. The other spin's edge lies about 6.70 eV higher.", "The gap of these bands, 1.22 eV, is well under HSE06's, 2.59, so their edges may be other states than the real ones, or have other shapes.", "The remaining notes are on the crystal's structure and ground state.", "The magnetic order is undecided, since the lowest states are too close to rank with confidence."], "on_the_method": {"known_error": "We have no test on magnets or on bands as narrow as its electrons', whose masses depend strongly on the functional, and whose real carriers often hop as small polarons."}}, "run_times": {"this_property": ["r²SCAN single point with band energies, 5 runs (6 atoms, 512 k-points, spin-polarised): from 7 s (bands at 204 k-points) to 12 s (bands at 320 k-points) on 16 vCPUs (Intel Xeon), summing to 48 s.", "BoltzTraP2, band interpolation and Boltzmann transport (6 atoms, 6 bands, 732 irreducible k-points): 30 s on 4 vCPUs (Intel Xeon).", "Together these used 15 vCPU-minutes."]}}